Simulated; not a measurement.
{"title": "InCH₃(g) → InCH₃*, on InP(001)-2×4 with mixed dimers", "sort": "adsorption of a growth species", "process": "epitaxy on InP from the vapour, or its doping, pretreatment or contamination", "equation": "InCH₃(g) → InCH₃*", "surface": "InP(001)-2×4 with mixed dimers: one In–P dimer on a whole layer of paired In atoms. It is clean. In the equation, * marks a group on the surface.", "molecules": ["monomethylindium"], "series": [{"series": "adsorption of a growth species, as the reaction changes (crystal: InP; face: (001)-2×4 with mixed dimers; cover: none)", "what_changes": "the reaction", "here": "InCH₃(g) → InCH₃*"}, {"series": "adsorption of a growth species, as the crystal changes (reaction: InCH₃(g) → InCH₃*; face: (001)-2×4 with mixed dimers; cover: none)", "what_changes": "the crystal", "here": "InP"}, {"series": "adsorption of a growth species, as the face changes (reaction: InCH₃(g) → InCH₃*; crystal: InP; cover: none)", "what_changes": "the face", "here": "(001)-2×4 with mixed dimers"}], "method": {"slab": "The slab has 7 atomic layers, and was built at the bulk's r²SCAN+rVV10 lattice constants. Its lowest two layers are held, as is the underside's ending of H on three dangling bonds in four. The top's reconstruction and cover were chosen, and weren't tested against others. For this record DFT relaxed all but the 56 held atoms of the slab's 124 (In₅₀P₅₀H₂₄), in a periodic cell of 16.65 by 16.65 Å at 90° (2.77 nm²) that is 25 Å high.", "dft": "Plane-wave PAW DFT in our DFT code, with a cutoff of 510 eV (around which the plane waves fade out), the single k-point (0.25, 0.25), Gaussian smearing of 0.02 eV and a dipole correction. Each gas is one molecule in a box, at the same cutoff. Structures were converged on r²SCAN+rVV10's own forces, to 0.03 eV/Å unless a doubt says otherwise, by our optimiser, in which a learned potential only chooses the next point. Each energy is then a single point with a search for lower electronic states, magnetic ones included. The values in HSE06-D3(BJ), rev-vdW-DF2, RPBE and ωB97M-V are such single points on r²SCAN+rVV10's structures, and not those methods' own minima or saddles. RPBE has no dispersion term, so can put a state that dispersion binds, as it does a large adsorbed molecule, far too high.", "search": "Where a state's sites or forms were searched, that was done with the potential PET-MAD (PET-MAD-S 1.6, learned from r²SCAN without spin), with D3(BJ) added. DFT relaxed the lowest few, and its lowest is given, passing over any that were seen to have split or swapped atoms. A lower form may exist."}, "known_errors": ["This sort of step hasn't been checked against measurements. Where 17 of our saddles' energies from the gas were set against experiments, mostly for small molecules on silicon and metals, r²SCAN+rVV10 was off by 0.38 eV on average (70% of their mean size), and too low in 16. On the same structures the error was 0.30 eV (55%) in rev-vdW-DF2, 0.28 eV (51%) in RPBE.", "On our structures, mostly of non-metals, VASP's single points repeated 133 of r²SCAN+rVV10's barriers to 0.008 eV on average (1% of their mean size), and 159 reaction energies to 0.012 eV (1%). A finer k-mesh moved such values by under 0.01 eV on average (under 1%), and by 0.17 eV at most.", "Energies are electronic ones, extrapolated to no smearing, with no zero-point, thermal or entropy terms and no spin–orbit coupling. They hold for this slab and coverage, and the slab's size wasn't varied for this case."], "doubts": ["Some of these results are doubtful; see the notes after them."], "values": [{"quantity": "adsorption energy", "definition": "The energy with the molecule in the lowest place that was found, less that of the surface and the molecule apart, so it's negative where it binds. No path from the gas was calculated.", "eV": {"r²SCAN+rVV10": -1.65, "HSE06-D3(BJ)": -1.72, "rev-vdW-DF2": -1.37, "RPBE": -0.85, "ωB97M-V": -1.55}, "agreement": "The slab's 4 methods with dispersion agree on the sign, and span 0.35 eV, or 21% of r²SCAN+rVV10's value. RPBE, without dispersion, has the same sign as r²SCAN+rVV10."}], "states": {"about": "All of these are r²SCAN+rVV10's, unless a key names another method. An atom's number is its place in the cell, and a bonded neighbour is any atom within about 1.3 times the sum of the covalent radii, which at a saddle can be a mere contact. A slab's gap and edges are those of the whole thin slab at its k-points, surface states and underside included, so they aren't the material's own. Those points omit Γ, so they can overstate even the slab's gap, and serve only to compare states. Where a molecule has no bound empty level, its LUMO is a state of its box. The dipole is the whole cell's, and is positive where its positive end is on top.", "each": [{"state": "the surface", "formula": "In₅₀P₅₀H₂₄", "forms_relaxed_by_dft": 1, "gap_eV": {"r²SCAN+rVV10": 1.37, "HSE06-D3(BJ)": 1.69}, "band_edges_from_the_vacuum_eV": {"r²SCAN+rVV10": {"highest_filled": -4.67, "lowest_empty": -3.29}, "HSE06-D3(BJ)": {"highest_filled": -4.76, "lowest_empty": -3.07}}, "dipole_e_Å": 0.26}, {"state": "InCH₃ in the gas", "formula": "InCH₃", "bonded_neighbours_Å": {"In1": "C2 2.23", "C2": "H4 1.09, H5 1.09, H3 1.09, In1 2.23"}, "bader_charges_e": {"In1": 0.51, "C2": -0.44}, "homo_lumo_gap_eV": {"r²SCAN+rVV10": 2.76, "HSE06-D3(BJ)": 3.22}}, {"state": "InCH₃ on the surface", "formula": "In₅₁P₅₀CH₂₇", "forms_relaxed_by_dft": 8, "bonded_neighbours_Å": {"In125": "C126 2.17, In4 2.80, In18 2.86, In19 2.87", "C126": "H127 1.09, H128 1.09, H129 1.09, In125 2.17"}, "bader_charges_e": {"In125": 0.47, "C126": -0.35}, "gap_eV": {"r²SCAN+rVV10": 1.37, "HSE06-D3(BJ)": 1.72}, "band_edges_from_the_vacuum_eV": {"r²SCAN+rVV10": {"highest_filled": -4.58, "lowest_empty": -3.21}, "HSE06-D3(BJ)": {"highest_filled": -4.71, "lowest_empty": -2.99}}, "dipole_e_Å": 0.39, "positions_Å": "In4 8.37 16.93 16.58; In18 6.20 14.49 14.46; In19 10.58 14.54 14.46; In125 8.39 14.15 16.27; C126 8.45 13.02 18.12; H127 8.90 12.05 17.94; H128 9.03 13.57 18.85; H129 7.43 12.88 18.49"}]}, "notes_on_the_results": {"doubts": ["As DFT relaxed the state “InCH₃ on the surface”, P3–In125, In4–In18 and In4–In19 parted."]}, "run_times": ["relaxations with the learned potential PET-MAD and D3(BJ) (129 atoms): 217 s on 8 vCPUs (AMD EPYC).", "r²SCAN+rVV10 relaxation in our DFT code, with the learned potential PET-MAD choosing the steps, 9 runs (124 to 129 atoms): 117 to 883 s each on 16 vCPUs (AMD EPYC 9755, AMD EPYC 9R45, Intel Xeon, Intel Xeon Platinum 8259CL).", "r²SCAN+rVV10 single point in our DFT code, with a search for lower electronic states, 9 runs (124 to 129 atoms): 168 to 780 s each on 16 vCPUs (AMD EPYC, AMD EPYC 9755, Intel Xeon).", "rev-vdW-DF2 single point in our DFT code, with a search for lower electronic states, 2 runs (124 to 129 atoms): 124 to 294 s each on 16 vCPUs (AMD EPYC, AMD EPYC 9755).", "RPBE single point in our DFT code, with a search for lower electronic states, 2 runs (124 to 129 atoms): 269 to 277 s each on 16 vCPUs (AMD EPYC 9755, Intel Xeon).", "HSE06-D3(BJ) single point in our DFT code, with a search for lower electronic states, 2 runs (124 to 129 atoms): 1,461 to 1,853 s each on 16 vCPUs (Intel Xeon, Intel Xeon 6975P-C).", "a run of our DFT code that needed more memory, 2 runs (124 to 129 atoms): 931 to 2,227 s each on 16 vCPUs (AMD EPYC 9R45, Intel Xeon).", "ωB97M-V single point in our DFT code, with a search for lower electronic states, 2 runs (124 to 129 atoms): 2,981 to 4,988 s each on 32 vCPUs (AMD EPYC 9755, Intel Xeon).", "r²SCAN+rVV10 relaxation of a molecule in our DFT code, with the learned potential PET-MAD choosing the steps (5 atoms): 15 s on 8 vCPUs (AMD EPYC).", "r²SCAN+rVV10 single point of a molecule in our DFT code, with a search for lower electronic states (5 atoms): 22 s on 8 vCPUs (AMD EPYC).", "rev-vdW-DF2 single point of a molecule in our DFT code, with a search for lower electronic states (5 atoms): 11 s on 8 vCPUs (AMD EPYC).", "RPBE single point of a molecule in our DFT code, with a search for lower electronic states (5 atoms): 6 s on 8 vCPUs (AMD EPYC).", "HSE06-D3(BJ) single point of a molecule in our DFT code, with a search for lower electronic states (5 atoms): 13 s on 8 vCPUs (AMD EPYC).", "ωB97M-V single point of a molecule in our DFT code, with a search for lower electronic states (5 atoms): 35 s on 8 vCPUs (AMD EPYC)."]}